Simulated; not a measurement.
{"formula": "La4CeP5", "space_group": "I4/m", "property": "magnetic ground state among collinear orders", "method": {"name": "r²SCAN+rVV10", "program": "dft", "known_error": "On compounds of Ce, Yb and the actinides in our tests, it told rightly whether a magnet has a net moment or is an antiferromagnet in 29 of 41, and gave moments to 30 of 43 that have no magnetic order. Its competing phases and elements may have used any of our builds. Put on one zero, their energies agreed within 0.13 meV per atom in nine of ten, but about one magnetic run in fifty ended in another state."}, "notes": ["The moments are spins alone, and a site's is that within a sphere whose radius is about 0.4 of its atom's shortest bond.", "r²SCAN leaves the 4f electron of trivalent Ce at the Fermi level, which can make an insulator a metal. A partly filled 4f shell has several states in r²SCAN, and a calculation can end in one that is up to 0.1 eV per atom above the lowest.", "r²SCAN+rVV10 can give a metal moments that are too large, or that the real one lacks, and can choose the wrong order.", "The moment on Ce is the spin alone, without the orbital moment, which opposes the spin and is usually larger."], "caution": "Some of these results are doubtful; see the notes after them.", "structure": {"cell": {"a": 9.512, "c": 6.019}, "sites": [["La", "8h", 0.2002, 0.4005, 0], ["Ce", "2a", 0, 0, 0], ["P", "2b", 0, 0, 0.5], ["P", "8h", 0.098, 0.7045, 0]], "relaxed_in": "r²SCAN+rVV10", "starting_structure": "a calculated one from the Alexandria database"}, "values": {"magnetic_order": "antiferromagnetic", "kind_of_order_is_decided_in_this_method": false, "net_moment_μB_per_formula_unit": 0.0, "site_moments_μB": {"Ce": [0.82, -0.82]}, "list_of_orders": [{"order": "the ground state's order (spins opposed in all of the Ce–Ce pairs at 6.02 Å and half at 7.37 Å)", "energy_meV_per_magnetic_atom": -0.5}, {"order": "parallel spins", "energy_meV_per_magnetic_atom": 0}, {"order": "spins opposed in none of the Ce–Ce pairs at 6.02 Å and half at 7.37 Å", "energy_meV_per_magnetic_atom": 0.4}, {"order": "spins opposed in none of the Ce–Ce pairs at 6.02 Å and all at 7.37 Å", "energy_meV_per_magnetic_atom": 0.9}]}, "ground_state": {"method": "r²SCAN+rVV10", "program": "dft", "energy_above_hull_meV_per_atom": 1}, "notes_on_the_results": {"notes": ["By their coarse meshes of k-points, the list's energies can be several meV off.", "The magnetic order is undecided, since the lowest states are too close to rank with confidence. One of them has a net moment of 0.8 μB per formula unit, and the values are for another. Spins are opposed in all of the Ce–Ce pairs at 6.02 Å and in half at 7.37 Å. The spins form alternating (101) layers, 5.1 Å apart. With its spins parallel, the net moment is 0.81 μB per formula unit, which counts the spin outside the spheres too.", "This is the lowest state found from five collinear starts. The list's distances and energies, per Ce, are from rougher runs with fewer k-points, on the structure relaxed from parallel spins. With the full k-points, and relaxed only where that promised a gain, this state lies 0.4 meV per Ce below parallel spins. Relaxing this order promised next to no gain, so its structure is the one to which the parallel start relaxed. The list leaves out the state without moments, which lies at +239."]}}